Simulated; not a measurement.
{"formula": "Li2PbMgO4", "space_group": "I-4m2", "property": "refractive index and optical absorption", "method": {"name": "r²SCAN by independent particles, moved to HSE06's gap, without excitons, local fields, phonons or spin–orbit coupling", "program": "dft", "known_error": "In our tests on 54 crystals with direct gaps over 1.2 eV, it missed the refractive index measured below the gap by 3% on average, while Abbe numbers were about a quarter too high, and absorption near the edge was often only half the measured."}, "notes": ["If p, d or f levels of Pb form a band edge, spin–orbit coupling mixes them, which can shrink the spread between polarisations.", "The onsets share the error of HSE06's gap. In our tests on 150 semiconductors to which it gave 1 to 4 eV, HSE06 missed the measured gap by 0.3 eV on average, and was up to about 1 eV too narrow in ionic ones.", "The remaining notes are on the crystal's structure and ground state.", "The gap in r²SCAN is typically 20 to 30% too narrow, by our tests."], "caution": "Some of these results are doubtful; see the notes after them.", "structure": {"cell": {"a": 4.341, "c": 8.838}, "sites": [["Li", "2a", 0, 0, 0], ["Li", "2c", 0, 0.5, 0.25], ["Pb", "2b", 0, 0, 0.5], ["Mg", "2d", 0, 0.5, 0.75], ["O", "4e", 0, 0, 0.2606], ["O", "4f", 0, 0.5, 0.5153]], "relaxed_in": "r²SCAN", "starting_structure": "a calculated one, made by putting other elements into a structure from the Materials Project or the Crystallography Open Database and relaxing it with the learned potential PET-OMat"}, "values": {"refractive_index_at_long_wavelengths": 2.04, "electronic_permittivity": 4.16, "refractive_index_at_589_nm": 2.13, "refractive_index_at_589_nm_by_polarisation": {"across c": 2.1, "along c": 2.19}, "birefringence_at_long_wavelengths": 0.078, "birefringence_at_589_nm": 0.089, "abbe_number": null, "onset_of_direct_absorption_at_1_per_μm_eV": 3.13, "onset_above_band_gap_eV": 0.6, "onset_of_direct_absorption_at_10_per_μm_eV": 3.52, "direct_absorption_at_589_nm_per_μm": 0, "efficiency_of_an_ideal_solar_cell_0.5_μm_thick_by_direct_absorption_percent": 2.5}, "ground_state": {"method": "r²SCAN", "program": "dft", "energy_above_hull_meV_per_atom": 11, "magnetic_order": "none"}, "notes_on_the_results": {"notes": ["Every transition is moved up by 0.93 eV, which makes the least direct gap 3.11 eV, as in HSE06. The band gap in HSE06 is 2.53 eV, and without phonons nothing is absorbed between the two.", "The transition across r²SCAN's least direct gap, at Γ, is allowed: its Kane energy 2|p|²/m is 1.72 eV, as a mean over polarisations (2.6 across c and 0.00 along c). That is summed over the 2 transitions within about 0.03 eV of the lowest.", "Some polarisation reaches 1 per μm at 3.12 eV, and at 3.31 eV all of them do, a spread of 0.20 eV. By axis, it is first reached at 3.12 eV across c and 3.31 eV along c.", "Up to 10 eV, the mean ε₂, smoothed by 0.1 eV, has peaks of 4.3 at 5.1 eV, 3.6 at 6.4 eV, 2.2 at 7.3 eV and 4.7 at 9.5 eV.", "The mean index rises by 0.0814 from 656 to 486 nm, for an Abbe number of 13.9, which doesn't count, since with phonons the crystal would absorb some of that light across its indirect gap.", "Sunlight (AM1.5G) offers 5.8 mA/cm² above the band gap of 2.53 eV, of which a film 500 nm thick on a mirror, with no reflection at its front, absorbs 1.2 by direct transitions. With only the radiative loss of a perfect absorber with that gap, a film's efficiency would be 2.5%. With so indirect a gap a real film also absorbs with a phonon's help, as silicon does, and could be far more efficient."]}, "run_times": {"this_property": ["HSE06 single point with band energies (8 atoms, 147 k-points, bands at 6 k-points): 15 s on 16 vCPUs (Intel Xeon).", "r²SCAN single point with independent-particle optics (8 atoms, 200 k-points, 100-point k-mesh for the optics, 48 bands, k·p interpolation between the k-points): 34 s on 4 vCPUs (Intel Xeon).", "r²SCAN single point with independent-particle optics (8 atoms, 200 k-points, 1 k-point for the optics, 12 empty bands): 16 s on 4 vCPUs (Intel Xeon).", "Together these used 7.3 vCPU-minutes."]}}